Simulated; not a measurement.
{"formula": "BaTiS3", "space_group": "Cc", "property": "effective masses", "method": {"name": "r²SCAN without spin–orbit coupling or phonons, as the bare bands' conductivity masses, averaged over each edge's carriers at 300 K", "program": "The DFT code and BoltzTraP2 26.3.1"}, "notes": ["A carrier's mass is the harmonic mean over directions.", "The distance to the next band is the least at one k-point, among the states within 0.1 eV of the edge."], "caution": "Some of these results are doubtful; see the notes after them.", "structure": {"cell": {"a": 6.837, "b": 11.795, "c": 5.933, "beta": 97.62}, "sites": [["Ba", "4a", 0, 0.1708, 0], ["Ti", "4a", 0.0072, 0.4777, 0.7136], ["S", "4a", 0.0043, 0.324, 0.4917], ["S", "4a", 0.2522, 0.4251, 0.0352], ["S", "4a", 0.2633, 0.0747, 0.4579]], "relaxed_in": "r²SCAN", "starting_structure": "a calculated one from the Alexandria database"}, "values": {"electron_mass_mₑ": 0.86, "electron_masses_by_direction_mₑ": {"at 9° from the normal to the ab plane": 0.52, "at 9° from a": 1.0, "along b": 1.8}, "electron_density_of_states_mass_mₑ": 0.91, "effective_density_of_conduction_states_at_300_K_per_cm3": 2.2e+19, "conduction_bottom_at": "Γ", "distance_to_the_next_conduction_band_eV": 0.91, "hole_mass_mₑ": 0.96, "hole_masses_by_direction_mₑ": {"at 20° from [101]": 2.4, "across that direction": 0.74}, "hole_density_of_states_mass_mₑ": 1.1, "effective_density_of_valence_states_at_300_K_per_cm3": 3e+19, "valence_top_at": "Γ", "distance_to_the_next_valence_band_eV": 0.19}, "ground_state": {"method": "r²SCAN", "program": "dft", "energy_above_hull_meV_per_atom": 0, "magnetic_order": "none"}, "notes_on_the_results": {"notes": ["The gap of these bands, 0.66 eV, is well under HSE06's with spin–orbit coupling, 1.19, so their edges may be other states than the real ones, or have other shapes.", "The remaining notes are on the crystal's structure and ground state.", "At its size, the gap in r²SCAN is typically 20 to 40% too narrow, by our tests, and can be under half the real one."], "on_the_method": {"known_error": "These bands' gap is far from HSE06's, which our tests don't cover, and a light band's mass can then be off by a factor of two or more."}}, "run_times": {"this_property": ["r²SCAN single point with band energies, 5 runs (10 atoms, 108 k-points): from 14 s (bands at 76 k-points) to 25 s (bands at 320 k-points) on 16 vCPUs (AMD EPYC), summing to 99 s.", "BoltzTraP2, band interpolation and Boltzmann transport (10 atoms, 5 bands, 590 irreducible k-points): 11 s on 4 vCPUs (AMD EPYC).", "Together these used 27 vCPU-minutes."]}}